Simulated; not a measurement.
{"formula": "CuMg30TiO32", "space_group": "P4/mmm", "property": "magnetic ground state among collinear orders", "method": {"name": "r²SCAN+U (U = 1.4 eV on Ti)", "program": "dft", "known_error": "On oxides and halides with a U in our tests, it told rightly whether a magnet has a net moment or is an antiferromagnet in 158 of 184, missed measured ordered moments by 0.3 μB on average, and gave an order to 10 of 11 that really have none. Its competing phases and elements may have used any of our builds. Put on one zero, their energies agreed within 0.13 meV per atom in nine of ten, but about one magnetic run in fifty ended in another state."}, "notes": ["The moments are spins alone, and a site's is that within a sphere whose radius is about 0.4 of its atom's shortest bond.", "r²SCAN binds monovalent Cu in oxides too weakly against divalent Cu and the metal, by about 0.1 eV for each Cu atom in our test against measurement. So it makes Cu₂O unstable against CuO and Cu, though the real one is stable.", "A U can give moments to a compound with one d electron that really has none, as it does the metal SrVO₃, and VO₂, whose ions really pair."], "caution": "Some of these results are doubtful; see the notes after them.", "values": {"magnetic_order": "ferromagnetic", "kind_of_order_is_decided_in_this_method": false, "net_moment_μB_per_formula_unit": 1.0, "magnetisation_T": 0.019, "site_moments_μB": {"Ti": 0.68}}, "structure": {"cell": {"a": 8.433, "c": 8.438}, "sites": [["Cu", "1a", 0, 0, 0], ["Mg", "1c", 0.5, 0.5, 0], ["Mg", "1d", 0.5, 0.5, 0.5], ["Mg", "2e", 0, 0.5, 0.5], ["Mg", "2f", 0, 0.5, 0], ["Mg", "4j", 0.2483, 0.2483, 0], ["Mg", "4k", 0.2514, 0.2514, 0.5], ["Mg", "8s", 0.2517, 0, 0.245], ["Mg", "8t", 0.2501, 0.5, 0.2489], ["Ti", "1b", 0, 0, 0.5], ["O", "2g", 0, 0, 0.2684], ["O", "2h", 0.5, 0.5, 0.2509], ["O", "4i", 0, 0.5, 0.2523], ["O", "4l", 0.2611, 0, 0], ["O", "4m", 0.2512, 0, 0.5], ["O", "4n", 0.2514, 0.5, 0], ["O", "4o", 0.2502, 0.5, 0.5], ["O", "8r", 0.2491, 0.2491, 0.2503]], "relaxed_in": "r²SCAN+U (U = 1.4 eV on Ti)", "starting_structure": "a calculated one from the Materials Project"}, "ground_state": {"method": "r²SCAN+U", "program": "dft", "energy_above_hull_meV_per_atom": 46}, "notes_on_the_results": {"notes": ["The magnetic order is undecided, since the lowest states are too close to rank with confidence. One of them has opposed spins and no net moment, and the values are for another. The spins lie 8.4 Å or more apart and hardly couple, so they would be paramagnetic at all but the lowest temperatures.", "This is the lowest state found from seven collinear starts. With the full k-points, and relaxed only where that promised a gain, the best other state, in which the share of Ti–Ti pairs that are opposed is 1/3 at 8.43 Å, lies within 0.1 meV per Ti of it.", "The electrons with a U may settle in several states, and this is the lowest that a search found in this cell."]}}